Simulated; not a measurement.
{"formula": "AgNO2", "space_group": "Imm2", "property": "band gap", "method": {"name": "HSE06, without phonons or spin–orbit coupling, but for the values that name the coupling", "program": "dft", "known_error": "In our tests on 80 compounds of Cu or Ag, HSE06 missed the measured gap by 0.35 eV on average, and was usually too narrow."}, "notes": ["Coordinates of k are in the reciprocal axes of the conventional cell."], "caution": "The crystal's structure or ground state is in some doubt; see the notes after the results.", "values": {"band_gap_eV": 2.66, "gap_type": "indirect", "valence_top_at": "zone-boundary point k = (0.5, 0.5, 0)", "conduction_bottom_at": "zone-boundary point k = (0.5, 0, 0.5)", "least_direct_gap_eV": 3.15, "least_direct_gap_at": "zone-boundary point k = (0.5, 0.5, 0)", "band_gap_with_spin_orbit_eV": 2.64}, "structure": {"cell": {"a": 3.159, "b": 6.336, "c": 5.115}, "sites": [["Ag", "2a", 0, 0, 0], ["N", "2a", 0, 0, 0.4414], ["O", "4d", 0, 0.1662, 0.5738]], "relaxed_in": "r²SCAN+rVV10", "starting_structure": "a measured one from the Crystallography Open Database"}, "ground_state": {"method": "r²SCAN+rVV10", "program": "dft", "energy_above_hull_meV_per_atom": 103, "band_gap_eV": 1.35, "magnetic_order": "none"}, "notes_on_the_results": {"notes": ["The gap with spin–orbit coupling is HSE06's, less the 0.02 eV that the coupling takes from the gap in r²SCAN on this structure.", "The remaining notes are on the crystal's structure and ground state.", "Its volume ends 9% smaller and its cell's a ends 10% shorter than in the measured structure from which it began, which is beyond the usual error.", "The crystal's strongest bonds, judged by their lengths, formed chains before its relaxation, and now form a three-dimensional network."]}, "run_times": {"this_property": ["HSE06 single point with band energies (4 atoms, 360 k-points, bands at 2 k-points): 18 s on 16 vCPUs (AMD EPYC).", "r²SCAN single point, 2 runs (4 atoms): 6 s (192 k-points) and 8 s (720 k-points) on 4 vCPUs (AMD EPYC).", "r²SCAN single point with band energies, 3 runs (4 atoms, 192 k-points): from 5 s (bands at 45 k-points) to 10 s (bands at 229 k-points) on 4 vCPUs (AMD EPYC), summing to 22 s.", "r²SCAN+SOC single point with band energies (4 atoms, 192 k-points, with a search for the band edges over many further k-points): 18 s on 4 vCPUs (AMD EPYC).", "Together these used 8.4 vCPU-minutes.", "Of these, the runs added for a study of the band edges with spin–orbit coupling (methods run: r²SCAN, r²SCAN+SOC) used 3.6 vCPU-minutes.", "A calculation may also rest on runs that weren't added for it."]}}